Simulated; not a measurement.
{"formula": "Li2CuPuCl8", "space_group": "P-1", "property": "orbital make-up of the electronic states", "method": {"name": "r²SCAN+U+rVV10 (U = 3 eV on Cu), with Löwdin's projections of the states", "program": "our DFT code", "known_error": "In our tests on eleven compounds of Cr to Ni, VASP's U, which acts on other orbitals than our DFT code's, gave the d states 1 to 9 points more of the valence edge, in one made the lowest empty state another band's, and moved the d states' centre up by up to 0.4 eV and the anion's p down by up to 0.6 in the five where those were compared, while another choice of orbitals often changes a share by 10 to 60% of itself."}, "notes": ["Our DFT code projects the states on free atoms' orbitals, made orthogonal by Löwdin's method, and our own script averages over energy, so counts and shares are approximate.", "A shell's centre is the mean energy of the middle 80% of its filled states, over all its element's atoms, and its marks are the means around their 10% and 90% points. Its count includes its share of the bonds, so a formally empty shell has one too.", "Energies are from the valence-band top, and states are counted down to −12 eV, or −17 for Pu 6d and Cl 3p. A shell may have gaps between its marks, so its centre is a mean and needn't be a level. Weight in a distant band can pull a mark far out, and the centre too.", "The U lowers the filled states of the shell that it acts on and raises the empty ones, so these figures depend on its size.", "In reality the 5f states of Pu are much changed by spin–orbit coupling and by correlation, which are left out, so their figures are only a rough guide.", "The shares of the highest filled and the lowest empty state are means over any states that are degenerate with them. Those within 0.3 eV can differ, since a flatter band nearby can outweigh that state.", "The rest of the states lies in shells that aren't named, such as most elements' outer s, or in no orbital, as between the atoms. Most metals' empty p shells aren't projected on, so their neighbours' counts and shares take in part of that weight.", "The d shell of Pu is wide enough to take in part of the neighbours' states, so its weight in the filled states can be too high.", "The remaining notes are on the crystal's structure and ground state.", "A partly filled 5f shell has several states in r²SCAN, and a calculation can end in one that is up to 0.1 eV per atom above the lowest, with another gap and another ranking of the magnetic orders.", "r²SCAN puts the filled 5f levels of plutonium too high and the empty ones too low, so the real gap may be much wider than r²SCAN's, as it was by 1.5 to 2 eV in our tests of three dioxides.", "r²SCAN+U+rVV10 can choose the wrong magnetic order, or give one to a crystal that really has none."], "caution": "The crystal's structure or ground state is in some doubt; see the notes after the results.", "values": {"filled_shells": {"Cu 3d": {"electrons_per_atom": 9.3, "centre_eV": -3.34, "lower_mark_eV": -4.6, "upper_mark_eV": -1.5}, "Pu 6d": {"electrons_per_atom": 2.2, "centre_eV": null, "lower_mark_eV": null, "upper_mark_eV": -1.6}, "Pu 5f": {"electrons_per_atom": 4.9, "centre_eV": -1.08, "lower_mark_eV": -2.3, "upper_mark_eV": -0.1}, "Cl 3p": {"electrons_per_atom": 5.4, "centre_eV": -1.74, "lower_mark_eV": -3.4, "upper_mark_eV": -0.4}}, "shares_within_0.3_eV_of_the_valence_band_top_percent": {"Cl 3p": 69, "Pu 5f": 26, "Cu 3d": 3, "the rest": 1}, "shares_within_0.3_eV_of_the_conduction_band_bottom_percent": {"Pu 5f": 63, "Cl 3p": 19, "Cu 3d": 16, "Pu 6d": 1, "the rest": 2}, "shares_of_the_highest_filled_state_percent": {"Pu 5f": 51, "Cl 3p": 48, "the rest": 1}, "shares_of_the_lowest_empty_state_percent": {"Pu 5f": 90, "Cl 3p": 9, "the rest": 1}}, "structure": {"cell": {"a": 5.955, "b": 6.261, "c": 7.429, "alpha": 87.39, "beta": 88.36, "gamma": 82.53}, "sites": [["Li", "2i", 0.4814, 0.4779, 0.2313], ["Cu", "1a", 0, 0, 0], ["Pu", "1b", 0, 0, 0.5], ["Cl", "2i", 0.2091, 0.1545, 0.7666], ["Cl", "2i", 0.2552, 0.1676, 0.2619], ["Cl", "2i", 0.2557, 0.6908, 0.0005], ["Cl", "2i", 0.2624, 0.6398, 0.5056]], "relaxed_in": "r²SCAN+U+rVV10 (U = 3 eV on Cu)", "starting_structure": "a calculated one from the Alexandria database"}, "ground_state": {"method": "r²SCAN+U+rVV10", "program": "our DFT code", "energy_above_hull_meV_per_atom": 61, "magnetic_order": "antiferromagnetic"}, "notes_on_the_results": {"notes": ["Part of Pu 6d lies far down, among the s bands, which pull its lower mark down to −14.3 eV, and can pull its centre too, which comes out at −5.45 eV, so neither is given as a value.", "The remaining notes are on the crystal's structure and ground state.", "The ground state's moments on plutonium are the spins alone, without the orbital moments that spin–orbit coupling brings. The real moments on plutonium, and their order, may be quite different, or they may vanish.", "The electrons with a U may settle in several states, and this is the lowest that a search found in this cell."]}, "run_times": {"this_property": ["Our DFT code, r²SCAN+U+rVV10 single point with density of states (24 atoms, 48 k-points, 360-point k-mesh for the density of states, spin-polarised): 5.3 min on 16 vCPUs (Intel Xeon)."]}}